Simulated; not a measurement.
{"formula": "Nb6FeRu", "space_group": "I4/mmm", "property": "orbital make-up of the electronic states", "method": {"name": "r²SCAN, with Löwdin's projections of the states", "program": "our DFT code", "known_error": "In our tests on 61 crystals, our DFT code and VASP agreed within 0.05 eV on a centre and 1 point on a share nine times in ten, but another choice of orbitals often changes a share by 10 to 60% of itself, and typically moves a centre by 0.1 eV, or by 0.3 for an early metal's d and 0.7 for a metal's p."}, "notes": ["Our DFT code projects the states on free atoms' orbitals, made orthogonal by Löwdin's method, and our own script averages over energy, so counts and shares are approximate.", "A shell's centre is the mean energy of the middle 80% of its filled states, over all its element's atoms, and its marks are the means around their 10% and 90% points. Its count includes its share of the bonds, so a formally empty shell has one too.", "Energies are from the Fermi level, and states are counted down to −12 eV, or −17 for Nb 4d. A shell may have gaps between its marks, so its centre is a mean and needn't be a level. Weight in a distant band can pull a mark far out, and the centre too.", "Densities of states are of both spins, and are converged to about 5%, except beside narrow peaks and in dips. Those at the Fermi level are averaged over about 0.1 eV, so beside a steep edge they take in its tail.", "The rest of the states lies in shells that aren't named, such as most elements' outer s, or in no orbital, as between the atoms. Most metals' empty p shells aren't projected on, so their neighbours' counts and shares take in part of that weight.", "The remaining notes are on the crystal's structure and ground state.", "r²SCAN puts the magnetic metals Cr, Fe and Co too low in energy beside many of their compounds, so one that has been made can seem unstable, most of all where that element is among its competing phases.", "r²SCAN can give a metal moments that are too large, or that the real one lacks, and can choose the wrong order."], "structure": {"cell": {"a": 4.56, "c": 12.836}, "sites": [["Nb", "4e", 0, 0, 0.2488], ["Nb", "8g", 0, 0.5, 0.1206], ["Fe", "2a", 0, 0, 0], ["Ru", "2b", 0, 0, 0.5]], "relaxed_in": "r²SCAN", "starting_structure": "a calculated one from the Alexandria database"}, "values": {"filled_shells": {"Nb 4d": {"electrons_per_atom": 4.2, "centre_eV": -2.15, "lower_mark_eV": -4.0, "upper_mark_eV": -0.6}, "Fe 3d": {"electrons_per_atom": 6.7, "centre_eV": -2.36, "lower_mark_eV": -3.9, "upper_mark_eV": -0.7}, "Ru 4d": {"electrons_per_atom": 7.2, "centre_eV": -3.04, "lower_mark_eV": -4.2, "upper_mark_eV": -1.3}}, "states_at_the_fermi_level_per_eV_per_atom": 0.64, "mean_states_per_eV_per_atom_in_ranges_from_the_fermi_level": {"−1.5 to 0 eV": 1.1, "−0.3 to 0 eV": 0.58, "0 to 0.3 eV": 0.75, "0 to 1.5 eV": 0.9}, "shares_at_the_fermi_level_percent": {"Nb 4d": 69, "Fe 3d": 10, "Ru 4d": 7, "the rest": 14}, "states_at_the_fermi_level_per_eV_per_atom_of_its_element": {"Nb 4d": 0.58, "Fe 3d": 0.52, "Ru 4d": 0.37}}, "ground_state": {"method": "r²SCAN", "program": "our DFT code", "energy_above_hull_meV_per_atom": 56, "magnetic_order": "antiferromagnetic"}, "notes_on_the_results": {"notes": ["Within 1.5 eV of the Fermi level the density of states, per eV and atom and averaged over about 0.1 eV, is highest (1.54) at −0.95 eV. Within 1.5 eV of the Fermi level it is lowest (0.56) at −0.15 eV."]}, "run_times": {"this_property": ["Our DFT code, r²SCAN single point with density of states (16 atoms, 192 k-points, 1,125-point k-mesh for the density of states, spin-polarised): 50 s on 16 vCPUs (AMD EPYC)."]}}